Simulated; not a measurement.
{"formula": "ScRh6P4", "space_group": "P-6", "property": "dilute substitutional solute", "of": {"solute": "Si"}, "method": {"name": "r²SCAN supercell, relaxed in a fixed cell and corrected for its strain", "program": "dft", "known_error": "In pure non-magnetic metals, plain r²SCAN missed 22 measured heats of solution by 0.13 eV on average and up to 0.5, 32 changes of volume by 0.6 Å³ and up to 3.8, with transition metals' the worst, and 18 bindings with a vacancy by 0.07 eV and up to 0.2, and all three heats at saturation were 0.3 to 0.7 eV too high; no compound was checked."}, "notes": ["One atom of Si took the place of one of P or Rh or Sc in a supercell of 66 atoms that repeats every 10.1 Å, and the atoms were relaxed in the fixed cell. Each of five unlike sites was calculated.", "An element's sites are numbered in the order in which the structure lists them."], "caution": "The crystal's structure or ground state is in some doubt; see the notes after the results.", "values": {"replaces": "P", "site": ["P", "1c", "1/3", "2/3", 0], "heat_of_solution_from_its_element_eV": -1.43, "chemical_potential_of_the_replaced_atom_for_that_heat_from_its_element_eV": -0.93, "heat_of_solution_at_saturation_eV": -0.49, "change_of_volume_Å3_per_solute_atom": 0.4}, "structure": {"cell": {"a": 6.949, "c": 3.683}, "sites": [["Sc", "1a", 0, 0, 0], ["Rh", "3j", 0.4947, 0.066, 0], ["Rh", "3k", 0.1738, 0.7842, 0.5], ["P", "1c", "1/3", "2/3", 0], ["P", "3k", 0.3649, 0.1703, 0.5]], "relaxed_in": "r²SCAN", "starting_structure": "a calculated one from the Materials Project"}, "ground_state": {"method": "r²SCAN", "program": "dft", "energy_above_hull_meV_per_atom": 46, "magnetic_order": "none"}, "notes_on_the_results": {"notes": ["Its heat of solution on P1 is −1.43 eV, counted from Si (space group Fd-3m), so dissolving it gives off heat. By these energies the host lies above a mixture of other phases, and so can't grow in equilibrium. The conditions that those would set stand in for its growth, and of them the one that favours the solute most is taken, with a chemical potential, counted from the element at 0 K, of −0.93 eV for P, in equilibrium with solid Rh₂P from the Materials Project, solid ScP from the Materials Project and solid ScRhP (structure by analogy). The heat would be −0.92 eV on P2, 0.94 eV on Rh1, 1.66 eV on Sc and 1.90 eV on Rh2, in the growth that favours each. So those differences needn't be site preferences. The Si prefers the site of P1 to that of Rh1 by 2.51 eV where the host is grown poorest in P, and the site of P1 to that of Rh1 by 2.07 eV where it is poorest in Rh or Sc. At saturation the heat on P1 is −0.49 eV, with chemical potentials, counted from the elements at 0 K, of −0.94 eV for Si and −0.93 eV for P, in equilibrium with solid Rh₂P from the Materials Project, solid ScP from the Materials Project, solid Rh₃Si₂ from the Materials Project and solid ScRhP (structure by analogy). That heat depends on how stable solid ScRhP really is, for which only a predicted structure was used. With little or no cost even then, it may dissolve far beyond the dilute limit, or form a compound that isn't listed. The host lies 46 meV per atom above its competing phases of other formulas, and is taken as level with them for the chemical potentials, which is a convention: setting them by the host and some of those phases could move a heat by many times that much.", "With the Si on P1, relaxing moves the nearest atoms: 9 Rh by 0.02 Å outwards on average. The Si stays on the site, and as nearest neighbours has 9 Rh at 2.46 to 2.49 Å. By the cell's stress and the host's bulk modulus, each atom of Si would swell the crystal by 0.4 Å³, or 3% of a mean atom's volume. This state has no moments, and no run started with one on the solute.", "On P2 the Si would change the volume by −0.6 Å³, and has 6 Rh at 2.31 to 2.62 Å. On Rh1 it would change the volume by +1.5 Å³, and has 6 Rh at 2.48 to 2.62 Å and 5 P at 2.62 to 2.76 Å. On Sc it would change the volume by −1.8 Å³, ends 0.60 Å off the site, and has 3 Rh at 2.59 Å and 3 P at 2.61 Å. On Rh2 it would change the volume by +2.1 Å³, and has 4 P at 2.32 to 2.62 Å and 4 Rh at 2.45 to 2.74 Å.", "No site between the atoms was calculated. Each cell was relaxed again after the Si had been pushed 0.3 Å off its place, so that no symmetry could hold it. That gained no more than 0.02 eV. A lower form may still have been missed. Zero-point motion and the entropy of vibrations are left out.", "The remaining notes are on the crystal's structure and ground state.", "Learned potentials relaxed some other structures of this formula and put them higher, and DFT didn't calculate them, so one may still be lower."]}, "run_times": {"this_property": ["Choice of a supercell: 2 s on 16 vCPUs (AMD EPYC).", "r²SCAN single point, 13 runs: from 22 s (11 atoms, 972 k-points) to 10 min (66 atoms, 162 k-points) on 16 vCPUs, summing to 42 min.", "r²SCAN relaxation in a fixed cell, 15 runs (66 atoms, 3×3×3 k-mesh): from 35 s (4 steps) to 3.1 min (6 steps) on 16 vCPUs, summing to 29 min.", "Together these used 19 vCPU-hours.", "Its runs, timed or not, include those on the perfect crystal, but not any shared ones behind its elements' energies and its competing phases."]}}